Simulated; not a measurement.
{"formula": "Mg2VN3", "space_group": "Cmc2_1", "property": "point defect", "of": {"defect": "S on N's site", "site": ["N", "8b", 0.1484, 0.1839, 0.5824]}, "method": {"name": "r²SCAN supercell at one k-point, searched from several starting structures in PBEsol, relaxed in VASP, given its energies by single points in our DFT code, corrected for its size, and set against HSE06's band edges", "program": "VASP 6.6.1 for the supercells' structures, with our DFT code for their energies, our DFT code for the band edges and the permittivity, and pydefect 0.10.1 for the correction", "known_error": "Twenty donors' levels were 0.15 eV from measured ones on average, but the seven deeper than 0.1 eV were 0.4 off and the worst 1.4; formation energies were 0.5 eV off for Schottky and Frenkel pairs, nearly all in halides, and a like calculation of neutral oxygen vacancies was 0.8 eV off. All those tests but the oxygen vacancies' had VASP's energies for the supercells, and not our DFT code's. The cells weren't relaxed again in our DFT code, which would usually change the energies only slightly. A capture's relaxation and emission peak are more sensitive to that."}, "notes": ["Charges from +1 to −1 were calculated, in a supercell of 72 atoms whose images lie 9.8 Å apart. There, at one mean-value k-point, away from Γ, VASP relaxed eleven defect structures with PBEsol, and then, with r²SCAN, the best at each charge that the defect held. A relaxation stops, often at its first step in the second functional, once it is predicted to gain under 4 meV more in the first or 8 meV in the second, and that gain is counted. One that runs out of steps may have up to 50 meV left. The size correction (after Kumagai and Oba) uses a static permittivity of 10.4 to 14.4 by axis. Of two sites it is on the one that is lowest at a charge of +1, by 0.73 eV in PBEsol. Its other charges were started only there, and on another site its levels may differ.", "The remaining notes are on the crystal's structure and ground state.", "The gap in r²SCAN is typically 20 to 30% too narrow, by our tests."], "caution": "Some of these results are doubtful; see the notes after them.", "values": {"host_band_gap_eV": 3.06, "stable_charges": [1, 0], "further_charges_may_be_stable": true, "transition_levels": [{"charges": "+1/0", "above_valence_band_eV": 2.31, "below_conduction_band_eV": 0.74}], "formation_energy_with_fermi_level_at_valence_band_top_eV": {"+1": -0.33, "0": 1.99}, "formation_energy_with_fermi_level_in_mid_gap_eV": 1.2, "growth_for_these_energies": {"favours_the_defect": "most", "chemical_potentials_from_elements_at_0_K_eV": {"S": -2.26, "N": -1.03}, "in_equilibrium_with": ["solid MgS from the Materials Project", "solid VN from the Materials Project"]}, "unpaired_electrons": {"+1": 0, "0": 1}, "capture_of_a_carrier": {"charge_before": 0, "captures": "hole", "zero_phonon_line_eV": 2.31, "relaxation_energy_eV": 0.41, "mean_phonon_energy_meV": 88, "huang_rhys_factor": null, "classical_barrier_to_nonradiative_capture_eV": null, "emission_peak_if_radiative_eV": 1.9, "emission_width_at_300_K_eV": 0.46}}, "structure": {"cell": {"a": 9.849, "b": 5.788, "c": 5.05}, "sites": [["Mg", "8b", 0.1648, 0.1661, 0], ["V", "4a", 0, 0.3361, 0.4943], ["N", "4a", 0, 0.3641, 0.1296], ["N", "8b", 0.1484, 0.1839, 0.5824]], "relaxed_in": "r²SCAN", "starting_structure": "a calculated one from the Materials Project"}, "ground_state": {"method": "r²SCAN", "program": "our DFT code", "energy_above_hull_meV_per_atom": 0, "magnetic_order": "none"}, "notes_on_the_results": {"notes": ["Aligned by the mean electrostatic potential, HSE06's valence-band top lies 0.51 eV below r²SCAN's, and its conduction-band bottom 0.38 eV above r²SCAN's, whose gap is 2.17 eV with the supercell's settings. Unless it is said below, a deep level stays put while those edges move, so its depth changes by that edge's shift.", "The formation energies and levels are from single points in our DFT code with r²SCAN, at the same k-point, on the structures that VASP relaxed: the perfect cell's and the defect's at charges of +1 and 0, and also as the trapped electron distorts it. The elements' energies are our DFT code's too, as the chemical potentials are. The structures, the spins, the orbitals that decide which states count and the relaxation that follows a capture are VASP's. So are r²SCAN's own gap and band edges above.", "At a charge of +1, it has 1 V at 2.18 Å and 3 Mg at 2.35 to 2.48 Å, where N had 1 V at 1.76 Å and 3 Mg at 2.07 to 2.12 Å. At a charge of 0, with one unpaired electron and 67% of the atoms' spin on one V, it has 1 V at 2.23 Å and 3 Mg at 2.32 to 2.44 Å, where N had 1 V at 1.76 Å and 3 Mg at 2.07 to 2.12 Å.", "At a charge of 0 the defect can capture a hole from the valence-band top, which frees 2.31 eV. The atoms then move, by 0.9 amu^½ Å in mass-weighted distance, and give 0.41 eV to phonons, so the emission peaks at 1.90 eV. Of that relaxation, 0.17 eV is the correction for the cell's size, mostly for the ions' polarisation beyond it. The motion and its forces are only those within the cell. By the forces that set off that motion, the phonons' mean energy is 88 meV. That makes the band 0.45 eV wide at half its height in the cold, and 0.46 eV at 300 K. The classical barrier to capture and the Huang–Rhys factor are too sensitive to the small forces that were left on the initial structure to be given. Any error in HSE06's gap passes into these energies. Stiff modes rule the phonons' mean energy, so a Huang–Rhys factor made from it would be a lower bound. In our tests in GaN, this method's emission peaks were 0.15 to 0.9 eV too low.", "At a charge of −1 the extra electrons spread widely from each of the search's usual starting structures that settled in PBEsol, whose conduction band lies too low. So four distorted starting structures were relaxed again at a k-point where that band lies 0.18 eV higher. None gave a settled structure with those electrons localised in the gap. A DX centre isn't ruled out.", "N₂ is taken as no richer than at 1000 K and 1 bar, and all else is at 0 K. With the Fermi level less than 0.33 eV above the valence-band top its energy is below zero, so it would form until it had pushed the Fermi level back. The supercell's shape and volume were held, and the strain around this S reaches its images, so the formation energies may be too high or too low.", "Only the nearest neighbours are listed, so longer bonds may be left out. HSE06 often makes so wide a gap too narrow, by a few tenths of an eV or, in the widest, by over 2 eV, so levels may lie further from one edge or both than is given, and one just inside the true gap may be missed. The edges' error also passes into the formation energies of charged states, and of those with a shallow or localised carrier."]}, "run_times": {"this_property": ["Our DFT code, r²SCAN single point, 5 runs: from 5 s (12 atoms, 72 k-points) to 74 s (72 atoms, 1 k-point, spin-polarised) on 4 vCPUs (Intel Xeon), summing to 2.5 min.", "Our DFT code, HSE06 single point with band energies (12 atoms, 64 k-points, bands at 4 k-points): 47 s on 16 vCPUs (Intel Xeon).", "Our DFT code, r²SCAN single point with band energies (12 atoms, 126 k-points, bands at 4 k-points): 15 s on 4 vCPUs (Intel Xeon).", "Our DFT code, r²SCAN DFPT Γ-point phonons, permittivity and Born charges with their ground state (12 atoms, 96 k-points, further k-points of its own for the field's response): 87 s on 4 vCPUs (Intel Xeon Platinum 8175M).", "pydefect, finite-size charge corrections, 17 runs: 2 to 3 s each on 4 vCPUs, summing to 37 s.", "Our DFT code, r²SCAN single point with band energies (12 atoms, 126 k-points, bands at 16 k-points): 13 s on 4 vCPUs (Intel Xeon).", "Its runs, timed or not, include those on the perfect crystal, and any on an element, but not those behind its hull of competing phases."]}}